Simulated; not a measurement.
{"title": "A matched pair for the selective deposition of P-doped Si: PH₂(tBu), with no inhibitor, on bare Ge and on SiO₂", "precursor": "PH₂(tBu) [(tert-butyl)phosphine]", "series": ["Selective deposition: PH₂(tBu) [(tert-butyl)phosphine], with no inhibitor, on two surfaces. The first is each member in turn, and the second is amorphous SiO₂ with 4.1 OH per nm²", "Selective deposition: each precursor, with no inhibitor, on two surfaces. The first is bare Ge(100), with buckled dimers (p(2×2)), and the second is amorphous SiO₂ with 4.1 OH per nm²"], "method": "Plane-wave PAW DFT, on periodic slabs. Learned potentials quenched any glass and proposed the poses and paths, and r²SCAN+rVV10 refined the lowest, so it gives the structures, bond lengths and charges. The other functionals' energies are single points on those structures, with hybrids only where the slab has a gap. A lower pose or path may exist, and only a few sorts of first reaction were searched.", "known_errors": "Such calculations failed our test of whether they predict a measured selectivity. A kinetic rule, which we fixed beforehand, turned their energies into a call of growth on one surface, on the other, or with no selectivity. It was right for 22 of 50 published cases (44%), where always saying “no selectivity” is right for 25. Of the 25 selective cases it got 6 and had 3 backwards, and it called 9 of the other 25 selective. Where all the functionals agreed it was right for 19 of 38. On 24 further cases it got 11, as does that same guess. This tests the slabs, the energies and that rule together, and says nothing of any one energy's accuracy. The simpler comparisons of rates that are given here weren't tested themselves, and neither they nor the methods' agreement should be read as a forecast of whether or where a film grows. Each surface is one small, ideal patch, which is taken to stay as it is. A rate is that of the most reactive site that was found, however scarce, so a face with few such sites can seem as reactive as one with many. Steps, grain boundaries, dirt, later reactions, the precursor's decomposition in the gas and the growth of nuclei are left out, so a ratio of first steps' rates isn't a film's selectivity. This method's transition states missed our check against measurements: r²SCAN+rVV10 put 18 of 19, mostly of small molecules on silicon and metals, lower against the gas than experiments do, and was off by 0.38 eV on average (76% of their mean size, or 3.7 decades in a rate at 250 °C), and rev-vdW-DF2 by 0.30 eV (59%). A second check judged r²SCAN+rVV10's mean errors by pass marks that we fixed beforehand. Its measurements are mostly of small molecules, and its desorptions mostly of weakly bound ones, near 200 K. The 55 free-energy barriers to desorption from metals were 22% off, mostly too high, which passes, but is no better than guessing one value for all (rev-vdW-DF2 was 30% off, mostly too low, and misses). Without Au and Ag r²SCAN+rVV10's error is 32%, which would miss. The 31 on bare oxides and graphite were 18% off, which passes (rev-vdW-DF2 was 29% off, and misses). The 20 prefactors of desorption were 1.5 decades off, mostly too high, which only just passes, but is no better than guessing one value for all. The 16 free-energy barriers to a first reaction on metals were 26% off, mostly too low, which misses (rev-vdW-DF2 was 26% off, mostly too low, and misses). The 14 free-energy barriers to a layer's decomposition on metals were 51% off, mostly too high, which misses, and is no better than guessing one value for all (rev-vdW-DF2 was 50% off, and misses). The worst was four times too high, in a perfect layer that left its fragments no free site, and 3 more layers gave no value. The 10 chances that a precursor reacts at a collision were 4.2 decades off, too high in 8, which misses, and is no better than guessing one value for all (rev-vdW-DF2 was 4.0 decades off, too high in 8, and misses). About half of those references are our estimates from the dose that saturates a face, whereas the calculation is for its best site. The 12 chances that H₂ or CH₄ reacts at a collision with a metal were 1.6 decades off, too high in 12, which passes (rev-vdW-DF2 was 1.0 decades off, too high in 10, and passes). The 43 full layers' densities were 27% off, which misses. On metals the outcome was right for 42 of 43 molecules that react on heating, and 18 of 27 that leave whole, which misses. Another 5 of its slowest cases hadn't ended. No rate was checked for a precursor of Mo, Ru or Hf, on a native oxide, or for any precursor on a layer. The SiO₂ slab isn't in its lowest form. The values here count from the slab as it was prepared, unless they say otherwise.", "definitions": "Energies are electronic ones, in eV, with no zero-point term. A binding energy, a top and a reaction energy count from the surface and the molecule apart, and are negative where they lie lower. A reaction's top is its highest saddle, or what stands in for one, and its products may lie higher still. Its barrier is that top above the whole molecule's bound state, as it's given. No barrier was searched between that state and the gas or a path's start, so the desorption barrier is taken as the binding's size. A reaction's values are those of the site where its path was followed, and its product may lie lower at another. A table of the fastest reaction's rates takes each method's own fastest at each temperature. A star marks what is bound to the surface, and ·H a molecule or ligand that has taken up a hydrogen.", "rates": {"about": "Rates are by transition-state theory, from each named method's energies on r²SCAN+rVV10's structures, with a value for each temperature. The spread is the range of the methods' logarithms. rev-vdW-DF2 and optB88-vdW are close kin, so their agreement shows little. Gases are ideal, with their translation, rigid rotation, symmetry number and spin. Calculated vibrations are r²SCAN+rVV10's harmonic ones, of the whole molecule and of the surface's light atoms that it engages. A small imaginary one counts as real, and any under 50 cm⁻¹ is raised to that. Estimated vibrations come from a rule of ours, which turns a gas's rigid motions into soft vibrations and is fitted to calculated ones, so their prefactors are only typical ones. On 919 calculated states, most of them outside that fit, it misses the free energy's thermal part by 12% on average (about 13-fold in a rate at 280 °C), and by far more with bulky ligands, so it's shifted to match a like calculated state where there is one. Every site is taken to cover 0.2 nm², to match the calculated one, to ignore its neighbours and to trap each molecule that strikes it while it's empty. Desorption follows from that by detailed balance. “At once” marks a constant over kT/h, about 10¹³ s⁻¹, where this theory fails and no spread is given. A reaction's rate is how fast an unreacted site is converted for good, if that were its only reaction. A product can fall back until its by-product leaves, or until a further step uses it up, which is assumed to take a second. Only the time that a site spends unreacted is counted, so a rate can exceed that step's. The rate includes the wait for a molecule, so it can't exceed the collisions, and methods that all reach that limit may still differ on the barrier. Tunnelling, other conformers and a weakly bound molecule's free gliding are left out, so the spread isn't the whole error. These are single steps on an ideal face, and not rates of growth.", "celsius": [400, 500, 600], "pressures_Pa": {"precursor": 10}}, "surfaces": {"bare Ge": {"is": "bare Ge(100), with buckled dimers (p(2×2))", "note": "The p(2×2) buckling stands in for the real face's closely related c(4×2).", "slab's_band_edges_from_the_vacuum_eV": {"r²SCAN+rVV10": {"highest_filled": -5.0, "lowest_empty": -4.58}, "HSE06-D3(BJ)": {"highest_filled": -5.1, "lowest_empty": -4.34}}}, "SiO₂": {"is": "amorphous SiO₂ with 4.1 OH per nm²", "note": "This is one patch of 1.5 nm² of one glass, whose sites differ from each other and from other patches'. It has strained small rings, and hollows about 5 Å deep.", "slab's_band_edges_from_the_vacuum_eV": {"r²SCAN+rVV10": {"highest_filled": -8.15, "lowest_empty": -1.93}, "HSE06-D3(BJ)": {"highest_filled": -9.09, "lowest_empty": -1.75}}}}, "precursor_on_the_clean_surfaces": {"bare Ge": {"cell": "1.28 nm², 72 atoms before the gas, 2×2 k-points and 510 eV", "doubts": ["Scissions were searched for within a row of dimers. One across the trough between two rows is given only if a pose fell that way, and its top might be lower, as one molecule's was by 0.25 eV."], "whole_molecule": {"held_by": "1 bond between its P and the face's Ge", "shortest_distances_Å": {"its P to the face's Ge": 2.37}, "binding_energy_eV": {"r²SCAN+rVV10": -1.55, "rev-vdW-DF2": -1.26, "optB88-vdW": -1.35, "HSE06-D3(BJ)": -1.7, "spread": "0.44 eV (28%)"}, "vibrations": "calculated", "desorption": {"log10_rate_constant_per_second": {"r²SCAN+rVV10": [6.4, 7.8, 8.8], "rev-vdW-DF2": [8.6, 9.6, 10.4], "optB88-vdW": [7.9, 9.1, 9.9], "HSE06-D3(BJ)": [5.3, 6.8, 7.9], "spread": [3.3, 2.8, 2.5]}}}, "fastest_reaction_by_r²SCAN+rVV10_at_500_C": {"equation": "PH₂(tBu) → PH(tBu)* + H*", "doubts": ["Some of these results are doubtful; see the notes after them."], "sort": "scission of its P–H bond", "lengths_at_its_top_Å": {"P–H, parting": 1.66, "P–Ge, forming": 2.34, "H–Ge, forming": 1.93}, "barrier_eV": {"r²SCAN+rVV10": 0.88, "rev-vdW-DF2": 0.89, "optB88-vdW": 0.95, "HSE06-D3(BJ)": 1.01, "spread": "0.13 eV (15%)"}, "top_eV": {"r²SCAN+rVV10": -0.66, "rev-vdW-DF2": -0.37, "optB88-vdW": -0.4, "HSE06-D3(BJ)": -0.69, "spread": "0.32 eV (48%)"}, "reaction_energy_eV": {"r²SCAN+rVV10": -1.77, "rev-vdW-DF2": -1.35, "optB88-vdW": -1.45, "HSE06-D3(BJ)": -1.85, "spread": "0.50 eV (28%)"}, "vibrations": "calculated", "notes_on_the_results": {"doubts": ["By r²SCAN+rVV10 at 500 °C its product mostly falls back, so its rate rests on the assumed further step, and would be higher if that is quicker.", "A path with a saddle 0.13 eV lower was passed over, for its poorer product or its other stages."]}}, "other_reactions": [{"equation": "PH₂(tBu) → PH₂* + tBu*", "doubts": ["Its top is the highest structure on the lowest way through all that DFT's search calculated, and may be no true saddle.", "Some of these results are doubtful; see the notes after them."], "r²SCAN+rVV10": {"top_eV": 0.42}, "notes_on_the_results": {"doubts": ["A stretch of that way, between two like minima, has no located saddle, and a higher one may lie there."]}}]}, "SiO₂": {"cell": "1.45 nm², 101 atoms before the gas, 1×1 k-points and 540 eV", "whole_molecule": {"held_by": "1 hydrogen bond between its P and the face's H", "shortest_distances_Å": {"its P to the face's H": 2.24}, "bader_charge_of_the_bound_molecule_e": 0.1, "binding_energy_eV": {"r²SCAN+rVV10": -0.85, "rev-vdW-DF2": -0.81, "optB88-vdW": -1.03, "HSE06-D3(BJ)": -0.98, "ωB97M-V": -0.84, "spread": "0.22 eV (26%)"}, "vibrations": "calculated", "desorption": {"log10_rate_constant_per_second": {"r²SCAN+rVV10": [11.2, 11.9, 12.4], "rev-vdW-DF2": [11.5, 12.1, 12.6], "optB88-vdW": [9.8, 10.7, 11.3], "HSE06-D3(BJ)": [10.2, 11.0, 11.6], "ωB97M-V": [11.3, 11.9, 12.4], "spread": [1.7, 1.4, 1.3]}}}, "fastest_reaction_by_r²SCAN+rVV10_at_500_C": {"equation": "O–H* + PH₂(tBu) → O–PH(tBu)* + H₂", "sort": "exchange of its H with the face's O–H", "lengths_at_its_top_Å": {"O–H, parting": 1.17, "P–H, parting": 1.74, "H–H, forming": 1.06, "P–O, forming": 2.0}, "barrier_eV": {"r²SCAN+rVV10": 2.81, "rev-vdW-DF2": 2.65, "optB88-vdW": 2.74, "HSE06-D3(BJ)": 2.92, "ωB97M-V": 3.02, "spread": "0.37 eV (13%)"}, "top_eV": {"r²SCAN+rVV10": 1.96, "rev-vdW-DF2": 1.84, "optB88-vdW": 1.7, "HSE06-D3(BJ)": 1.94, "ωB97M-V": 2.18, "spread": "0.48 eV (24%)"}, "reaction_energy_with_the_by_product_in_the_gas_eV": {"r²SCAN+rVV10": -0.39, "rev-vdW-DF2": -0.42, "optB88-vdW": -0.6, "HSE06-D3(BJ)": -0.42, "ωB97M-V": -0.38, "spread": "0.22 eV (56%)"}, "desorption_barrier_of_the_by_product_eV": {"r²SCAN+rVV10": 0.07, "rev-vdW-DF2": 0.05, "optB88-vdW": 0.08, "HSE06-D3(BJ)": 0.07, "ωB97M-V": 0.07, "spread": "0.03 eV"}, "vibrations": "calculated and estimated"}, "other_reactions": [{"equation": "O–H* + PH₂(tBu) → O–PH₂* + isobutane", "r²SCAN+rVV10": {"reaction_energy_with_the_by_product_in_the_gas_eV": -0.38}, "notes_on_the_results": {"doubts": ["No path was found."]}}, {"equation": "PH₂(tBu) → C₄H₁₀P* + H*, by P–H scission, with the H going to the face's O, opening one of the face's Si–O bonds", "doubts": ["Some of these results are doubtful; see the notes after them."], "r²SCAN+rVV10": {"top_eV": 1.64, "reaction_energy_eV": 0.43}, "notes_on_the_results": {"doubts": ["At 500 °C its product mostly falls back.", "Another proposed path, which might be lower, came to nothing in DFT.", "A path with a saddle 0.29 eV lower was passed over, for its poorer product or its other stages."]}}]}}, "comparison": {"about": "These are calculated steps on ideal slabs, and no forecast of whether or where a film grows, even where the methods agree. A rule that we built on such steps called 22 of 50 published cases of selective deposition rightly (44%), where always saying “no selectivity” gets 25. What follows comes from the same states as the rates above. The precursor's uptake is how often an empty site gains it for at least a second. Where the bound molecule stays that long, every collision is assumed to count, less any that a calculated saddle before that state turns back. Otherwise it's the collisions times the chance of its likeliest reaction that leaves its central atom there. It has a range where a product can fall back or carry that atom off, or where the whole molecule, if it ignored its neighbours, would fill most sites but leaves within a second, as the further step that uses that state up takes a second or no time. Where r²SCAN+rVV10 has a by-product leave within that second, its calculated exit is the further step, and gives no range.", "log10_of_the_precursor's_uptake_on_bare Ge_over_that_on_SiO₂": {"r²SCAN+rVV10": ["14.0 to 20.4", "10.6 to 18.1", "8.1 to 16.2"], "rev-vdW-DF2": ["10.3 to 17.8", "7.4 to 15.6", "6.0 to 13.9"], "optB88-vdW": ["10.4 to 17.0", "7.5 to 14.9", "7.3 to 13.3"], "HSE06-D3(BJ)": ["14.1 to 20.3", "10.7 to 18.1", "8.1 to 16.2"], "spread": [3.8, 3.3, 2.9]}, "at_500_C": "By r²SCAN+rVV10, on bare Ge the precursor is taken up by reacting (PH₂(tBu) → PH(tBu)* + H*), at about 10^-2 s⁻¹, or at about 10^4 s⁻¹ if that product, which can fall back, is used up at once. On bare Ge that reaction may have an easier way than the one that is given, so the rate may be too low. On SiO₂ the precursor is taken up by reacting (O–H* + PH₂(tBu) → O–PH(tBu)* + H₂), at under 10^-10 s⁻¹. On SiO₂ a reaction whose path wasn't found could be faster. Its calculated uptake is at least tenfold faster on bare Ge by all 4 methods."}, "run_times": {"about": "Measured hours of all the calculations that this pair draws on, most of which other records share. A card is a GPU.", "programs": ["dft", "dft", "PET-MAD-S 1.6.0", "simple-dftd3 1.7"], "r²SCAN+rVV10": {"core_hours": 843.28}, "rev-vdW-DF2": {"core_hours": 17.54}, "optB88-vdW": {"core_hours": 19.29}, "HSE06-D3(BJ)": {"core_hours": 67.35}, "ωB97M-V": {"core_hours": 38.64, "card_hours": 0.01}, "searches, and other runs": {"core_hours": 165.73, "card_hours": 0.17}}}